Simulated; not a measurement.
{"formula": "NbIrAuZn", "space_group": "P4mm", "property": "orbital make-up of the electronic states", "method": {"name": "r²SCAN, with Löwdin's projections of the states", "program": "our DFT code", "known_error": "In our tests on 61 crystals, our DFT code and VASP agreed within 0.05 eV on a centre and 1 point on a share nine times in ten, but another choice of orbitals often changes a share by 10 to 60% of itself, and typically moves a centre by 0.1 eV, or by 0.3 for an early metal's d and 0.7 for a metal's p."}, "notes": ["Our DFT code projects the states on free atoms' orbitals, made orthogonal by Löwdin's method, and our own script averages over energy, so counts and shares are approximate.", "A shell's centre is the mean energy of the middle 80% of its filled states, over all its element's atoms, and its marks are the means around their 10% and 90% points. Its count includes its share of the bonds, so a formally empty shell has one too.", "In our tests against measurement (in arXiv:1505.05245 and arXiv:2007.11150), r²SCAN put the d states of Zn and Cd 1.6 to 3.2 eV too high.", "Energies are from the Fermi level, and states are counted down to −12 eV, or −17 for Nb 4d and Zn 3d. A shell may have gaps between its marks, so its centre is a mean and needn't be a level. Weight in a distant band can pull a mark far out, and the centre too.", "Densities of states are of both spins, and are converged to about 5%, except beside narrow peaks and in dips. Those at the Fermi level are averaged over about 0.1 eV, so beside a steep edge they take in its tail.", "The rest of the states lies in shells that aren't named, such as most elements' outer s, or in no orbital, as between the atoms. Most metals' empty p shells aren't projected on, so their neighbours' counts and shares take in part of that weight.", "These states are calculated without spin–orbit coupling, which would split Au 5d and Ir 5d."], "values": {"filled_shells": {"Nb 4d": {"electrons_per_atom": 4.2, "centre_eV": -2.58, "lower_mark_eV": -5.6, "upper_mark_eV": -0.4}, "Ir 5d": {"electrons_per_atom": 8.1, "centre_eV": -3.09, "lower_mark_eV": -5.5, "upper_mark_eV": -1.1}, "Au 5d": {"electrons_per_atom": 9.7, "centre_eV": -5.19, "lower_mark_eV": -6.9, "upper_mark_eV": -3.4}, "Zn 3d": {"electrons_per_atom": 10.0, "centre_eV": -7.49, "lower_mark_eV": -7.9, "upper_mark_eV": -6.2}}, "states_at_the_fermi_level_per_eV_per_atom": 0.43, "mean_states_per_eV_per_atom_in_ranges_from_the_fermi_level": {"−1.5 to 0 eV": 0.63, "−0.3 to 0 eV": 0.49, "0 to 0.3 eV": 0.37, "0 to 1.5 eV": 0.43}, "shares_at_the_fermi_level_percent": {"Nb 4d": 54, "Ir 5d": 20, "Au 5d": 6, "Zn 3d": 1, "the rest": 20}, "states_at_the_fermi_level_per_eV_per_atom_of_its_element": {"Nb 4d": 0.92, "Ir 5d": 0.34, "Au 5d": 0.1, "Zn 3d": 0.01}}, "structure": {"cell": {"a": 2.919, "c": 7.333}, "sites": [["Nb", "1a", 0, 0, 0], ["Ir", "1b", 0.5, 0.5, 0.2423], ["Au", "1b", 0.5, 0.5, 0.712], ["Zn", "1a", 0, 0, 0.464]], "relaxed_in": "r²SCAN", "starting_structure": "a calculated one from the Alexandria database"}, "ground_state": {"method": "r²SCAN", "program": "our DFT code", "energy_above_hull_meV_per_atom": 36, "magnetic_order": "none"}, "notes_on_the_results": {"notes": ["Within 1.5 eV of the Fermi level the density of states, per eV and atom and averaged over about 0.1 eV, is highest (0.76) at −0.50 eV. Within 1.5 eV of the Fermi level it is lowest (0.19) at +1.35 eV."]}, "run_times": {"this_property": ["Our DFT code, r²SCAN single point with density of states (4 atoms, 720 k-points, 4,356-point k-mesh for the density of states): 45 s on 4 vCPUs (AMD EPYC)."]}}